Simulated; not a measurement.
{"formula": "ZrP2S6", "space_group": "Fdd2", "property": "relaxed structure and formation energy", "method": {"name": "r²SCAN+rVV10", "program": "dft", "known_error": "On compounds with a large volume per atom in our tests, it missed measured formation enthalpies by 0.06 eV per atom and volumes by 1.7% on average. Its competing phases and elements may have used any of our builds. Put on one zero, their energies agreed within 0.13 meV per atom in nine of ten, but about one magnetic run in fifty ended in another state."}, "notes": ["A learned potential took the relaxation's first steps, and DFT finished it. No distortion of lower symmetry was looked for, except any that an order of spins or orbitals brings, so the crystal may be unstable against one.", "The hull is built from a list of measured and predicted phases of these elements, in the same method. Most of those were relaxed by a learned potential and then loosely by DFT, which in a few left the potential's cell as it was.", "In our tests the cohesive energies of 22 transition metals missed by 0.4 eV per atom on average, and a compound carries its elements' errors in proportion.", "A label such as S1 counts that element's sites, in the structure's order.", "The gap in r²SCAN+rVV10 is typically 20 to 30% too narrow, by our tests."], "caution": "Some of these results are doubtful; see the notes after them.", "values": {"formation_energy_eV_per_atom": -0.78, "energy_above_hull_meV_per_atom": 16, "cohesive_energy_eV_per_atom": 4.28, "band_gap_eV": 2.35, "gap_is_direct": false, "least_direct_gap_eV": 2.39, "density_g_per_cm3": 2.41, "volume_Å3_per_atom": 26.48, "magnetic_order": "none", "dimensions_of_bonding": 3, "is_polar": true, "nearest_neighbours_Å": {"P–S": 2.02, "Zr–S": 2.57}, "neighbours": {"Zr": "6 S (4 at 2.57 and 2 at 2.58 Å) [ZrS₆ octahedron, angles 80 to 104°]", "P": "3 S (1 at 2.02 and 2 at 2.03 Å) and 1 P at 2.22 Å", "S1": "1 P at 2.02 Å and 1 Zr at 2.57 Å (P–S–Zr 83°)", "S2": "1 P at 2.03 Å and 1 Zr at 2.58 Å (P–S–Zr 83°)", "S3": "1 P at 2.03 Å and 1 Zr at 2.57 Å (P–S–Zr 106°)"}, "lowest_mixture_of_other_formulas": [{"formula": "ZrP2S7", "space_group": "Fddd", "share_of_atoms": 0.889, "formation_energy_eV_per_atom": -0.744, "structure_is_from": "the Materials Project"}, {"formula": "ZrS2", "space_group": "P-3m1", "share_of_atoms": 0.067, "formation_energy_eV_per_atom": -1.796, "structure_is_from": "the Materials Project"}, {"formula": "P", "share_of_atoms": 0.044}], "energy_above_that_mixture_meV_per_atom": 1}, "structure": {"cell": {"a": 7.651, "b": 11.427, "c": 21.806}, "sites": [["Zr", "8a", 0, 0, 0], ["P", "16b", 0.1116, 0.062, 0.1613], ["S", "16b", 0.0148, 0.2229, 0.9844], ["S", "16b", 0.006, 0.224, 0.1696], ["S", "16b", 0.0116, 0.2762, 0.3316]], "relaxed_in": "r²SCAN+rVV10", "before_relaxation": {"source": "a guess, made by putting other elements into another crystal's structure, and relaxing or resizing it with learned potentials", "space_group": "Fdd2", "cell": {"a": 8.086, "b": 11.575, "c": 22.062}, "sites": [["Zr", "8a", 0, 0, 0], ["P", "16b", 0.1082, 0.0613, 0.1618], ["S", "16b", 0.0094, 0.2218, 0.9825], ["S", "16b", 0.0143, 0.2224, 0.1712], ["S", "16b", 0.0269, 0.277, 0.3318]]}}, "notes_on_the_results": {"notes": ["In a separate calculation of its elastic constants at 0 K, a strain lowered the structure's energy, so it came out mechanically unstable. These values are for it undistorted.", "Through its 6 S, Zr shares edges with 2 P, and corners with 2 P. Through its 3 S, P shares an edge with 1 Zr, and a corner with 1 Zr.", "The formation energy is relative to ω-Zr (lower in r²SCAN+rVV10 than its usual form), black P (measured enthalpies usually start from red P or else from white P, which lies higher) and orthorhombic S₈.", "The crystal lies 16 meV per atom above another structure of this formula, one from the Materials Project in space group P4_2/m. That structure has a formation energy of −0.795 eV per atom and 23.7 Å³ per atom, and is listed with 18 atoms in its primitive cell. On its own mesh of k-points, that structure's gap is 1.9 eV in r²SCAN+rVV10. The Materials Project or the COD lists a sample in that space group.", "No moments survive from a start with parallel spins.", "The band gap is indirect, from a point near k = (0.47, 0.3, 0) to Γ. The least direct gap lies at a point near k = (0.52, 0, 0). Here k is in the reciprocal axes of the conventional cell."]}, "run_times": {"relaxation_and_ground_state": ["The learned potential PET-MAD, first guess at the structure, which DFT may not use (18 atoms): 15 s on 4 vCPUs (AMD EPYC).", "r²SCAN+rVV10 single point (18 atoms, 25 k-points, spin-polarised): 26 s on 4 vCPUs (AMD EPYC).", "r²SCAN+rVV10 single point (18 atoms, 96 k-points): 11 s on 16 vCPUs (AMD EPYC).", "r²SCAN+rVV10 relaxation (18 atoms, 25 k-points, 8 steps): 15 s on 16 vCPUs (AMD EPYC).", "r²SCAN+rVV10 single point with band energies, 3 runs (18 atoms, 24 k-points): from 15 s (bands at 28 k-points) to 19 s (bands at 54 k-points) on 16 vCPUs (AMD EPYC), summing to 49 s.", "Together these used 23 vCPU-minutes."]}}